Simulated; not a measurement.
{"series": "Core levels after adsorption of the hydrides of group 15 on hydroxylated monoclinic HfO₂(001), with 7.6 bridging OH per nm²", "what_changes": "the element", "about": "These values are gathered from the members' own records, and the series may have further members that aren't given here. A pair of members is compared in the methods that have both. The methods disagree on it if two put it in opposite orders, each by more than any stated margin, and it's otherwise too close to tell if one is within that margin. Signs are counted likewise. A percentage is null where the mean size is within the margin. Agreement between methods doesn't show that they're right.", "quantities": [{"quantity": "shift of the named atom's line from the free molecule's, in eV", "methods_and_checks": ["Plane-wave PAW DFT in VASP 6.6.1, as the difference of total energies with and without a core hole, corrected on a surface for the hole's periodic images. Each functional takes the same structure, which r²SCAN+rVV10 in our DFT code relaxed, mostly from a learned potential's proposal. Each element's binding energies are tied to one measured line, so the functionals' agreement on their size shows little, and it's their changes between members that test them. The runs have a frozen core, and on our test molecules r²SCAN's 2p shifts of Al, Si, P and S were on average 6 to 7% larger than all-electron PySCF's, by up to 0.6 eV, and some metals' were off by as large a share or more. A small shift whose initial- and final-state parts nearly cancel can be off by a larger one. A member with unlike atoms of an element gives the sort that its note names. Unless the quantity names an element, that atom can be of another element from one member to the next, as the one that binds comes first. Outside metals each face has its own zero, its vacuum level, so a change of binding energy between faces includes that of their potentials, and spectra wouldn't show it as it stands. Members can differ in their site and coverage, and their own records have the known errors."], "members": [{"member": "NH3", "note": "1s of N in NH3, bonded to 3 H, and to Hf of the surface; counted from free NH3's N bonded to 3 H; its sort is unchecked against measurements", "r²SCAN": -0.26, "HSE06": -0.21, "PBEsol": -0.36}, {"member": "PH3", "note": "2p3/2 of P in PH3, bonded to 3 H, and to Hf of the surface; counted from free PH3's P bonded to 3 H; its sort is unchecked against measurements", "r²SCAN": -0.47, "HSE06": -0.4, "PBEsol": -0.55}, {"member": "AsH3", "note": "3d5/2 of As in AsH3, bonded to 3 H, and to Hf of the surface; counted from free AsH3's As bonded to 3 H; its sort is unchecked against measurements", "r²SCAN": -0.8, "HSE06": -0.74, "PBEsol": -0.88}], "agreement": {"margin": 0.1, "all methods": {"on_each_member's_sign": {"agree": 3, "disagree": 0}, "on_each_pair's_order": {"agree": 3, "disagree": 0}}, "HSE06 against r²SCAN": {"on_each_member's_sign": {"agree": 3, "disagree": 0}, "on_each_pair's_order": {"agree": 3, "disagree": 0}, "mean_difference": 0.06, "mean_absolute_difference_as_percent_of_the_mean_size": 11.8, "mean_absolute_difference_in_changes_between_members_as_percent_of_their_mean_size": 3.7}, "PBEsol against r²SCAN": {"on_each_member's_sign": {"agree": 3, "disagree": 0}, "on_each_pair's_order": {"agree": 3, "disagree": 0}, "mean_difference": -0.0867, "mean_absolute_difference_as_percent_of_the_mean_size": 17.0, "mean_absolute_difference_in_changes_between_members_as_percent_of_their_mean_size": 3.7}}}, {"quantity": "shift from the substrate's own line, of a surface atom that the species has changed, in eV", "methods_and_checks": ["Plane-wave PAW DFT in VASP 6.6.1, as the difference of total energies with and without a core hole, corrected on a surface for the hole's periodic images. Each functional takes the same structure, which r²SCAN+rVV10 in our DFT code relaxed, mostly from a learned potential's proposal. Each element's binding energies are tied to one measured line, so the functionals' agreement on their size shows little, and it's their changes between members that test them. The runs have a frozen core, and on our test molecules r²SCAN's 2p shifts of Al, Si, P and S were on average 6 to 7% larger than all-electron PySCF's, by up to 0.6 eV, and some metals' were off by as large a share or more. A small shift whose initial- and final-state parts nearly cancel can be off by a larger one. A member with unlike atoms of an element gives the sort that its note names. Unless the quantity names an element, that atom can be of another element from one member to the next, as the one that binds comes first. Outside metals each face has its own zero, its vacuum level, so a change of binding energy between faces includes that of their potentials, and spectra wouldn't show it as it stands. Members can differ in their site and coverage, and their own records have the known errors."], "members": [{"member": "NH3", "note": "4f7/2 of surface Hf bonded to 6 O, and to N of the species; its sort is unchecked against measurements", "r²SCAN": -0.01, "HSE06": -0.02, "PBEsol": -0.01}, {"member": "PH3", "note": "4f7/2 of surface Hf bonded to 6 O, and to P of the species; its sort is unchecked against measurements", "r²SCAN": -0.03, "HSE06": -0.04, "PBEsol": -0.02}, {"member": "AsH3", "note": "4f7/2 of surface Hf bonded to 6 O, and to As of the species; its sort is unchecked against measurements", "r²SCAN": -0.04, "HSE06": -0.05, "PBEsol": -0.03}], "agreement": {"margin": 0.1, "all methods": {"on_each_member's_sign": {"agree": 0, "disagree": 0, "too_close_to_tell": 3}, "on_each_pair's_order": {"agree": 0, "disagree": 0, "too_close_to_tell": 3}}, "HSE06 against r²SCAN": {"on_each_member's_sign": {"agree": 0, "disagree": 0, "too_close_to_tell": 3}, "on_each_pair's_order": {"agree": 0, "disagree": 0, "too_close_to_tell": 3}, "mean_difference": -0.01, "mean_absolute_difference_as_percent_of_the_mean_size": null, "mean_absolute_difference_in_changes_between_members_as_percent_of_their_mean_size": null}, "PBEsol against r²SCAN": {"on_each_member's_sign": {"agree": 0, "disagree": 0, "too_close_to_tell": 3}, "on_each_pair's_order": {"agree": 0, "disagree": 0, "too_close_to_tell": 3}, "mean_difference": 0.00667, "mean_absolute_difference_as_percent_of_the_mean_size": null, "mean_absolute_difference_in_changes_between_members_as_percent_of_their_mean_size": null}}}]}